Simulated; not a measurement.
{"formula": "Co2Ni3Cu", "space_group": "P-3m1", "property": "orbital make-up of the electronic states", "method": {"name": "r²SCAN, with Löwdin's projections of the states", "program": "our DFT code", "known_error": "In our tests on 61 crystals, our DFT code and VASP agreed within 0.05 eV on a centre and 1 point on a share nine times in ten, but another choice of orbitals often changes a share by 10 to 60% of itself, and typically moves a centre by 0.1 eV, or by 0.3 for an early metal's d and 0.7 for a metal's p."}, "notes": ["Our DFT code projects the states on free atoms' orbitals, made orthogonal by Löwdin's method, and our own script averages over energy, so counts and shares are approximate.", "A shell's centre is the mean energy of the middle 80% of its filled states, over all its element's atoms, and its marks are the means around their 10% and 90% points. Its count includes its share of the bonds, so a formally empty shell has one too.", "Energies are from the Fermi level, and states are counted down to −12 eV. A shell may have gaps between its marks, so its centre is a mean and needn't be a level. Weight in a distant band can pull a mark far out, and the centre too.", "Densities of states are of both spins, and are converged to about 5%, except beside narrow peaks and in dips. Those at the Fermi level are averaged over about 0.1 eV, so beside a steep edge they take in its tail.", "The rest of the states lies in shells that aren't named, such as most elements' outer s, or in no orbital, as between the atoms. Most metals' empty p shells aren't projected on, so their neighbours' counts and shares take in part of that weight.", "The remaining notes are on the crystal's structure and ground state.", "r²SCAN puts the magnetic metals Cr, Fe and Co too low in energy beside many of their compounds, so one that has been made can seem unstable, most of all where that element is among its competing phases.", "r²SCAN can give a metal moments that are too large, or that the real one lacks, and can choose the wrong order."], "values": {"filled_shells": {"Co 3d": {"electrons_per_atom": 7.7, "centre_eV": -2.96, "lower_mark_eV": -5.1, "upper_mark_eV": -0.9}, "Ni 3d": {"electrons_per_atom": 8.8, "centre_eV": -2.18, "lower_mark_eV": -4.3, "upper_mark_eV": -0.7}, "Cu 3d": {"electrons_per_atom": 9.7, "centre_eV": -3.28, "lower_mark_eV": -4.7, "upper_mark_eV": -1.5}}, "states_at_the_fermi_level_per_eV_per_atom": 0.85, "mean_states_per_eV_per_atom_in_ranges_from_the_fermi_level": {"−1.5 to 0 eV": 1.51, "−0.3 to 0 eV": 0.89, "0 to 0.3 eV": 0.88, "0 to 1.5 eV": 0.78}, "shares_at_the_fermi_level_percent": {"Ni 3d": 44, "Co 3d": 37, "Cu 3d": 5, "the rest": 14}, "states_at_the_fermi_level_per_eV_per_atom_of_its_element": {"Co 3d": 0.94, "Ni 3d": 0.75, "Cu 3d": 0.26}}, "structure": {"cell": {"a": 4.944, "c": 6.094}, "sites": [["Co", "1a", 0, 0, 0], ["Co", "3e", 0.5, 0, 0], ["Ni", "6i", 0.1652, 0.8348, 0.3302], ["Cu", "2d", "1/3", "2/3", 0.6611]], "relaxed_in": "r²SCAN", "starting_structure": "a calculated one from the Alexandria database"}, "ground_state": {"method": "r²SCAN", "program": "our DFT code", "energy_above_hull_meV_per_atom": 70, "magnetic_order": "ferromagnetic"}, "notes_on_the_results": {"notes": ["Within 1.5 eV of the Fermi level the density of states, per eV and atom and averaged over about 0.1 eV, is highest (2.64) at −1.30 eV. Within 1.5 eV of the Fermi level it is lowest (0.35) at the upper end of that range."]}, "run_times": {"this_property": ["Our DFT code, r²SCAN single point with density of states (12 atoms, 384 k-points, 2,475-point k-mesh for the density of states, spin-polarised): 30 s on 16 vCPUs (AMD EPYC)."]}}